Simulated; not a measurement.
{"material": "amorphous Hf₁O₁.₇₁N₀.₁₉ on 4H-SiC", "family": "amorphous insulators on GaN and silicon carbide", "design": {"channel": "4H-SiC", "host": "Hf", "guest": null, "share": 0.2, "nitrogen": 0.1}, "what": "one periodic stack of amorphous Hf₁O₁.₇₁N₀.₁₉ and 4H-SiC(0001), with two interfaces", "formula": "Hf33C120H24N8O66Si120", "method": "Quenched from the melt with the learned potential PET-MAD, and partly relaxed in r²SCAN with the channel's inner planes held. The barriers use this stack's line-up, HSE06 edges for the channel, and dielectric-dependent PBE0 edges for the vibrating glass. The channel is two mirrored halves, whose backs are capped with hydrogen and face each other across a gap.", "check_against_measurements": {"summary": "Barriers for holes were compared with 18 photoemission values from three groups, mostly of simple oxides on GaN. A change of insulator within one group's values was 0.63 eV off, against 1.03 eV for predicting no change, but among the metal oxides alone it was hardly better than predicting no change. Barriers for electrons failed the same check (1.6 eV off, no better than no change), and oxynitrides, the interface's own dipole and the other properties are unchecked.", "properties": {"barrier for holes": {"bar": "missed, with an error in a change of 0.63 eV, where 0.5 was allowed and predicting no change gives 1.03", "least_change_taken_as_resolved": "0.65 eV"}}, "failed": {"barrier for electrons": "an error in a change of 1.63 eV, against a bar of 0.50 and 1.60 for predicting no change"}}, "known_limit": "Against 12 measured cases on GaN and SiC, ten of this method's conduction edges were within about 0.8 eV, as often high as low. MgO's was about 3 eV too low, and that of an oxide of Al and Ti 1.5 eV too high. So a change in the barrier for electrons between insulators was no better than predicting none.", "caveats": ["By our own rule, a cell is partly crystallised if its cations' strongest Bragg peak is over half a perfect crystal's. Glassy ones have 0.15 to 0.4 of it, and some lie between.", "The hybrid's gaps of these glasses can miss those of real films by about 2 eV either way. Silica's is 9.9 eV against a measured 8.9 (Afanas'ev and Stesmans, 2000), and MgO's barriers on GaN are 2.3 eV for holes and 0.1 for electrons, against a measured 1.2 and 2.8 (Supardan and colleagues, 2019)."], "against_photoemission": "This very pair wasn't compared. In the check's HfO₂ on 4H-SiC, the insulator's conduction edge over the channel's valence edge is 0.23 eV above one group's measured value, and the barrier for holes is 0.57 eV above one group's measured value. Nitrogen moves the valence edge, and this design may miss by another amount.", "quench_ps": 13.8, "partly_crystallised": false, "strongest_bragg_peak_of_the_cations": 0.362, "barriers_ev": {"electrons": 0.625, "holes": 1.533}, "r2scan_gap_at_one_k_point_ev": 2.942, "largest_force_left_ev_angstrom": 0.047, "structure_from_learned_potential": {"lattice_angstrom": [[9.228, 5.328, 0.0], [-9.228, 5.328, 0.0], [0.0, 0.0, 43.845]], "sites_fractional": [["Si", 0.9998, 0.5088, 0.6264], ["Si", 0.1662, 0.8383, 0.6253], ["Si", 0.9966, 0.0055, 0.6259], ["Si", 0.1654, 0.3372, 0.6237], ["Si", 0.3277, 0.6694, 0.6245], ["Si", 0.3308, 0.1707, 0.6259], ["Si", 0.495, 0.5015, 0.6258], ["Si", 0.6622, 0.8337, 0.6257], ["Si", 0.4989, 0.0035, 0.625], ["Si", 0.6651, 0.3364, 0.6251], ["Si", 0.8297, 0.6718, 0.6249], ["Si", 0.8325, 0.1703, 0.6248], ["C", 0.1642, 0.6707, 0.6103], ["C", 0.3328, 0.0047, 0.6112], ["C", 0.1644, 0.1694, 0.6107], ["C", 0.3316, 0.5039, 0.6105], ["C", 0.4966, 0.8353, 0.611], ["C", 0.499, 0.3368, 0.6116], ["C", 0.6619, 0.6674, 0.6109], ["C", 0.8293, 0.0024, 0.611], ["C", 0.6664, 0.1706, 0.6109], ["C", 0.8314, 0.5037, 0.6113], ["C", 0.9984, 0.8382, 0.6116], ["C", 0.9982, 0.3383, 0.6112], ["Si", 0.1661, 0.6672, 0.5676], ["Si", 0.3332, 0.0008, 0.568], ["Si", 0.1662, 0.1667, 0.5677], ["Si", 0.3334, 0.5008, 0.5675], ["Si", 0.4994, 0.8336, 0.5678], ["Si", 0.5, 0.3342, 0.568], ["Si", 0.6656, 0.6664, 0.5678], ["Si", 0.8325, 0.0004, 0.5678], ["Si", 0.6668, 0.1674, 0.5676], ["Si", 0.833, 0.5005, 0.5679], ["Si", 0.9997, 0.8343, 0.5681], ["Si", 0.9995, 0.3342, 0.5678], ["C", 0.1667, 0.5, 0.5534], ["C", 0.3333, 0.8333, 0.5534], ["C", 0.1667, 1.0, 0.5534], ["C", 0.3333, 0.3333, 0.5534], ["C", 0.5, 0.6667, 0.5534], ["C", 0.5, 0.1667, 0.5534], ["C", 0.6667, 0.5, 0.5534], ["C", 0.8333, 0.8333, 0.5534], ["C", 0.6667, 1.0, 0.5534], ["C", 0.8333, 0.3333, 0.5534], ["C", 0.0, 0.6667, 0.5534], ["C", 0.0, 0.1667, 0.5534], ["Si", 0.1667, 0.5, 0.5102], ["Si", 0.3333, 0.8333, 0.5102], ["Si", 0.1667, 1.0, 0.5102], ["Si", 0.3333, 0.3333, 0.5102], ["Si", 0.5, 0.6667, 0.5102], ["Si", 0.5, 0.1667, 0.5102], ["Si", 0.6667, 0.5, 0.5102], ["Si", 0.8333, 0.8333, 0.5102], ["Si", 0.6667, 1.0, 0.5102], ["Si", 0.8333, 0.3333, 0.5102], ["Si", 0.0, 0.6667, 0.5102], ["Si", 0.0, 0.1667, 0.5102], ["C", 0.1667, 0.6667, 0.4958], ["C", 0.3333, 0.0, 0.4958], ["C", 0.1667, 0.1667, 0.4958], ["C", 0.3333, 0.5, 0.4958], ["C", 0.5, 0.8333, 0.4958], ["C", 0.5, 0.3333, 0.4958], ["C", 0.6667, 0.6667, 0.4958], ["C", 0.8333, 0.0, 0.4958], ["C", 0.6667, 0.1667, 0.4958], ["C", 0.8333, 0.5, 0.4958], ["C", 0.0, 0.8333, 0.4958], ["C", 0.0, 0.3333, 0.4958], ["Si", 0.1667, 0.6667, 0.4527], ["Si", 0.3333, 0.0, 0.4527], ["Si", 0.1667, 0.1667, 0.4527], ["Si", 0.3333, 0.5, 0.4527], ["Si", 0.5, 0.8333, 0.4527], ["Si", 0.5, 0.3333, 0.4527], ["Si", 0.6667, 0.6667, 0.4527], ["Si", 0.8333, 0.0, 0.4527], ["Si", 0.6667, 0.1667, 0.4527], ["Si", 0.8333, 0.5, 0.4527], ["Si", 0.0, 0.8333, 0.4527], ["Si", 0.0, 0.3333, 0.4527], ["C", 1.0, 0.5, 0.4385], ["C", 0.1667, 0.8333, 0.4385], ["C", 0.0, 0.0, 0.4385], ["C", 0.1667, 0.3333, 0.4385], ["C", 0.3333, 0.6667, 0.4385], ["C", 0.3333, 0.1667, 0.4385], ["C", 0.5, 0.5, 0.4385], ["C", 0.6667, 0.8333, 0.4385], ["C", 0.5, 1.0, 0.4385], ["C", 0.6667, 0.3333, 0.4385], ["C", 0.8333, 0.6667, 0.4385], ["C", 0.8333, 0.1667, 0.4385], ["Si", 1.0, 0.5, 0.3953], ["Si", 0.1667, 0.8333, 0.3953], ["Si", 0.0, 0.0, 0.3953], ["Si", 0.1667, 0.3333, 0.3953], ["Si", 0.3333, 0.6667, 0.3953], ["Si", 0.3333, 0.1667, 0.3953], ["Si", 0.5, 0.5, 0.3953], ["Si", 0.6667, 0.8333, 0.3953], ["Si", 0.5, 1.0, 0.3953], ["Si", 0.6667, 0.3333, 0.3953], ["Si", 0.8333, 0.6667, 0.3953], ["Si", 0.8333, 0.1667, 0.3953], ["C", 0.1667, 0.6667, 0.3809], ["C", 0.3333, 0.0, 0.3809], ["C", 0.1667, 0.1667, 0.3809], ["C", 0.3333, 0.5, 0.3809], ["C", 0.5, 0.8333, 0.3809], ["C", 0.5, 0.3333, 0.3809], ["C", 0.6667, 0.6667, 0.3809], ["C", 0.8333, 0.0, 0.3809], ["C", 0.6667, 0.1667, 0.3809], ["C", 0.8333, 0.5, 0.3809], ["C", 0.0, 0.8333, 0.3809], ["C", 0.0, 0.3333, 0.3809], ["H", 0.1667, 0.6667, 0.3565], ["H", 0.3333, 0.0, 0.3565], ["H", 0.1667, 0.1667, 0.3565], ["H", 0.3333, 0.5, 0.3565], ["H", 0.5, 0.8333, 0.3565], ["H", 0.5, 0.3333, 0.3565], ["H", 0.6667, 0.6667, 0.3565], ["H", 0.8333, 0.0, 0.3565], ["H", 0.6667, 0.1667, 0.3565], ["H", 0.8333, 0.5, 0.3565], ["H", 0.0, 0.8333, 0.3565], ["H", 0.0, 0.3333, 0.3565], ["Si", 0.0, 0.499, 0.9997], ["Si", 0.17, 0.832, 0.0009], ["Si", 0.0054, 0.9996, 0.9987], ["Si", 0.1668, 0.3316, 0.0008], ["Si", 0.3317, 0.6635, 0.9996], ["Si", 0.3354, 0.166, 0.9991], ["Si", 0.498, 0.4975, 0.0019], ["Si", 0.6691, 0.8311, 0.0], ["Si", 0.5033, 0.9993, 0.9992], ["Si", 0.6661, 0.3323, 0.9994], ["Si", 0.8362, 0.665, 0.0012], ["Si", 0.8382, 0.1648, 0.9979], ["C", 0.1681, 0.665, 0.0145], ["C", 0.3366, 0.0003, 0.0139], ["C", 0.1696, 0.1668, 0.0143], ["C", 0.3321, 0.4991, 0.0145], ["C", 0.5005, 0.8304, 0.0134], ["C", 0.4995, 0.3317, 0.0145], ["C", 0.6672, 0.6648, 0.0146], ["C", 0.8356, 0.9977, 0.0133], ["C", 0.6703, 0.1659, 0.0129], ["C", 0.8336, 0.4974, 0.0143], ["C", 0.0031, 0.8328, 0.0143], ["C", 0.0005, 0.3322, 0.0138], ["Si", 0.167, 0.6664, 0.0575], ["Si", 0.3341, 0.0004, 0.0572], ["Si", 0.1672, 0.1666, 0.0573], ["Si", 0.3328, 0.4999, 0.0577], ["Si", 0.4999, 0.8329, 0.0571], ["Si", 0.4997, 0.3327, 0.0575], ["Si", 0.6669, 0.6666, 0.0577], ["Si", 0.8337, 0.9998, 0.0568], ["Si", 0.6676, 0.1666, 0.0567], ["Si", 0.8333, 0.4993, 0.0574], ["Si", 0.0007, 0.8336, 0.0574], ["Si", 0.9996, 0.3328, 0.0571], ["C", 0.1667, 0.5, 0.0717], ["C", 0.3333, 0.8333, 0.0717], ["C", 0.1667, 1.0, 0.0717], ["C", 0.3333, 0.3333, 0.0717], ["C", 0.5, 0.6667, 0.0717], ["C", 0.5, 0.1667, 0.0717], ["C", 0.6667, 0.5, 0.0717], ["C", 0.8333, 0.8333, 0.0717], ["C", 0.6667, 1.0, 0.0717], ["C", 0.8333, 0.3333, 0.0717], ["C", 0.0, 0.6667, 0.0717], ["C", 0.0, 0.1667, 0.0717], ["Si", 0.1667, 0.5, 0.1149], ["Si", 0.3333, 0.8333, 0.1149], ["Si", 0.1667, 1.0, 0.1149], ["Si", 0.3333, 0.3333, 0.1149], ["Si", 0.5, 0.6667, 0.1149], ["Si", 0.5, 0.1667, 0.1149], ["Si", 0.6667, 0.5, 0.1149], ["Si", 0.8333, 0.8333, 0.1149], ["Si", 0.6667, 1.0, 0.1149], ["Si", 0.8333, 0.3333, 0.1149], ["Si", 0.0, 0.6667, 0.1149], ["Si", 0.0, 0.1667, 0.1149], ["C", 0.1667, 0.6667, 0.1292], ["C", 0.3333, 0.0, 0.1292], ["C", 0.1667, 0.1667, 0.1292], ["C", 0.3333, 0.5, 0.1292], ["C", 0.5, 0.8333, 0.1292], ["C", 0.5, 0.3333, 0.1292], ["C", 0.6667, 0.6667, 0.1292], ["C", 0.8333, 0.0, 0.1292], ["C", 0.6667, 0.1667, 0.1292], ["C", 0.8333, 0.5, 0.1292], ["C", 0.0, 0.8333, 0.1292], ["C", 0.0, 0.3333, 0.1292], ["Si", 0.1667, 0.6667, 0.1723], ["Si", 0.3333, 0.0, 0.1723], ["Si", 0.1667, 0.1667, 0.1723], ["Si", 0.3333, 0.5, 0.1723], ["Si", 0.5, 0.8333, 0.1723], ["Si", 0.5, 0.3333, 0.1723], ["Si", 0.6667, 0.6667, 0.1723], ["Si", 0.8333, 0.0, 0.1723], ["Si", 0.6667, 0.1667, 0.1723], ["Si", 0.8333, 0.5, 0.1723], ["Si", 0.0, 0.8333, 0.1723], ["Si", 0.0, 0.3333, 0.1723], ["C", 1.0, 0.5, 0.1865], ["C", 0.1667, 0.8333, 0.1865], ["C", 0.0, 0.0, 0.1865], ["C", 0.1667, 0.3333, 0.1865], ["C", 0.3333, 0.6667, 0.1865], ["C", 0.3333, 0.1667, 0.1865], ["C", 0.5, 0.5, 0.1865], ["C", 0.6667, 0.8333, 0.1865], ["C", 0.5, 1.0, 0.1865], ["C", 0.6667, 0.3333, 0.1865], ["C", 0.8333, 0.6667, 0.1865], ["C", 0.8333, 0.1667, 0.1865], ["Si", 1.0, 0.5, 0.2297], ["Si", 0.1667, 0.8333, 0.2297], ["Si", 0.0, 0.0, 0.2297], ["Si", 0.1667, 0.3333, 0.2297], ["Si", 0.3333, 0.6667, 0.2297], ["Si", 0.3333, 0.1667, 0.2297], ["Si", 0.5, 0.5, 0.2297], ["Si", 0.6667, 0.8333, 0.2297], ["Si", 0.5, 1.0, 0.2297], ["Si", 0.6667, 0.3333, 0.2297], ["Si", 0.8333, 0.6667, 0.2297], ["Si", 0.8333, 0.1667, 0.2297], ["C", 0.1667, 0.6667, 0.2441], ["C", 0.3333, 0.0, 0.2441], ["C", 0.1667, 0.1667, 0.2441], ["C", 0.3333, 0.5, 0.2441], ["C", 0.5, 0.8333, 0.2441], ["C", 0.5, 0.3333, 0.2441], ["C", 0.6667, 0.6667, 0.2441], ["C", 0.8333, 0.0, 0.2441], ["C", 0.6667, 0.1667, 0.2441], ["C", 0.8333, 0.5, 0.2441], ["C", 0.0, 0.8333, 0.2441], ["C", 0.0, 0.3333, 0.2441], ["H", 0.1667, 0.6667, 0.2685], ["H", 0.3333, 0.0, 0.2685], ["H", 0.1667, 0.1667, 0.2685], ["H", 0.3333, 0.5, 0.2685], ["H", 0.5, 0.8333, 0.2685], ["H", 0.5, 0.3333, 0.2685], ["H", 0.6667, 0.6667, 0.2685], ["H", 0.8333, 0.0, 0.2685], ["H", 0.6667, 0.1667, 0.2685], ["H", 0.8333, 0.5, 0.2685], ["H", 0.0, 0.8333, 0.2685], ["H", 0.0, 0.3333, 0.2685], ["O", 0.9219, 0.1958, 0.895], ["O", 0.5237, 0.5258, 0.7924], ["Hf", 0.8115, 0.5216, 0.6902], ["O", 0.593, 0.9714, 0.8953], ["Hf", 0.5543, 0.9124, 0.7437], ["O", 0.2001, 0.2895, 0.8407], ["O", 0.6497, 0.3297, 0.9627], ["O", 0.6322, 0.774, 0.7259], ["O", 0.9179, 0.8857, 0.7228], ["O", 0.2024, 0.2952, 0.906], ["O", 0.7712, 0.7274, 0.8414], ["Hf", 0.6031, 0.5943, 0.7507], ["O", 0.6638, 0.1418, 0.7894], ["N", 0.3506, 0.0799, 0.9046], ["Hf", 0.0125, 0.1595, 0.9336], ["O", 0.2069, 0.8808, 0.728], ["O", 0.8187, 0.6671, 0.6622], ["Hf", 0.6102, 0.5589, 0.8694], ["O", 0.3954, 0.7806, 0.7152], ["Hf", 0.3735, 0.9491, 0.8751], ["O", 0.8619, 0.1638, 0.961], ["O", 0.1657, 0.3427, 0.6615], ["Hf", 0.9088, 0.4837, 0.7525], ["O", 0.514, 0.0175, 0.6622], ["O", 0.9901, 0.361, 0.7696], ["O", 0.3303, 0.1865, 0.6626], ["Hf", 0.1905, 0.7249, 0.6959], ["O", 0.8161, 0.7485, 0.7807], ["O", 0.9887, 0.6523, 0.7176], ["Hf", 0.6735, 0.6484, 0.938], ["N", 0.7293, 0.5201, 0.7341], ["Hf", 0.2171, 0.4449, 0.7497], ["Hf", 0.0984, 0.3543, 0.8712], ["Hf", 0.3359, 0.4907, 0.8151], ["O", 0.185, 0.8701, 0.8515], ["O", 0.1769, 0.8284, 0.963], ["Hf", 0.8241, 0.5985, 0.8109], ["O", 0.3705, 0.8001, 0.8379], ["Hf", 0.325, 0.4739, 0.9302], ["Hf", 0.1564, 0.6892, 0.8229], ["O", 0.2862, 0.5973, 0.7843], ["Hf", 0.1378, 0.6559, 0.9319], ["O", 0.1371, 0.9853, 0.7744], ["O", 0.1657, 0.5199, 0.8395], ["Hf", 0.7312, 0.1575, 0.8744], ["O", 0.3389, 0.1598, 0.9613], ["O", 0.0078, 0.9674, 0.8343], ["Hf", 0.1605, 0.1332, 0.8067], ["Hf", 0.4814, 0.6713, 0.6899], ["Hf", 0.823, 0.9435, 0.6931], ["O", 0.1206, 0.5234, 0.7213], ["O", 0.6317, 0.8646, 0.7839], ["Hf", 0.5335, 0.942, 0.8137], ["O", 0.3243, 0.6556, 0.9605], ["O", 0.8364, 0.179, 0.6639], ["O", 0.1709, 0.3356, 0.9625], ["Hf", 0.5196, 0.2527, 0.9262], ["O", 0.661, 0.8163, 0.9613], ["O", 0.4108, 0.9215, 0.7763], ["Hf", 0.9814, 0.8282, 0.8713], ["O", 0.7348, 0.0073, 0.8354], ["O", 0.5079, 0.9899, 0.9619], ["O", 0.5279, 0.4395, 0.9103], ["O", 0.1678, 0.5088, 0.907], ["O", 0.7682, 0.404, 0.7913], ["O", 0.0087, 0.5136, 0.9627], ["Hf", 0.6494, 0.1569, 0.692], ["O", 0.9841, 0.0143, 0.6628], ["O", 0.8312, 0.3416, 0.7125], ["O", 0.3459, 0.2067, 0.7269], ["O", 0.4722, 0.4956, 0.664], ["Hf", 0.1685, 0.977, 0.9321], ["O", 0.6449, 0.4346, 0.8403], ["O", 0.6695, 0.3343, 0.6641], ["O", 0.2282, 0.3202, 0.7833], ["Hf", 0.3403, 0.0563, 0.7523], ["O", 0.6797, 0.2726, 0.9], ["Hf", 0.8699, 0.2243, 0.8014], ["O", 0.9621, 0.6356, 0.8448], ["O", 0.45, 0.5691, 0.8535], ["O", 0.5225, 0.0847, 0.7285], ["N", 0.6551, 0.8197, 0.6646], ["O", 0.8282, 0.6633, 0.9641], ["Hf", 0.5116, 0.8503, 0.9318], ["O", 0.0325, 0.9939, 0.9004], ["O", 0.3282, 0.7999, 0.9099], ["O", 0.7776, 0.697, 0.8981], ["Hf", 0.0121, 0.3551, 0.689], ["O", 0.3201, 0.6672, 0.6626], ["N", 0.0159, 0.6567, 0.7838], ["Hf", 0.5739, 0.2558, 0.8135], ["O", 0.7334, 0.048, 0.7165], ["O", 0.9514, 0.0948, 0.7924], ["Hf", 0.8108, 0.896, 0.8113], ["O", 0.1196, 0.2772, 0.7167], ["O", 0.3783, 0.1747, 0.7965], ["Hf", 0.3085, 0.3094, 0.6946], ["O", 0.0639, 0.7681, 0.9089], ["N", 0.0043, 0.521, 0.666], ["O", 0.1757, 0.8374, 0.6622], ["N", 0.4067, 0.5009, 0.7243], ["O", 0.5042, 0.6643, 0.9151], ["N", 0.541, 0.1044, 0.8449], ["Hf", 0.0041, 0.8085, 0.7496], ["O", 0.9023, 0.2973, 0.844], ["O", 0.4885, 0.5015, 0.9639], ["N", 0.0269, 0.0113, 0.9602]]}, "structure_after_r2scan": {"lattice_angstrom": [[9.228, 5.328, 0.0], [-9.228, 5.328, 0.0], [0.0, 0.0, 43.845]], "sites_fractional": [["Si", 0.0008, 0.5061, 0.6264], ["Si", 0.1667, 0.8354, 0.6255], ["Si", 0.997, 0.0027, 0.6257], ["Si", 0.1661, 0.3345, 0.6236], ["Si", 0.3287, 0.6672, 0.6243], ["Si", 0.3308, 0.1677, 0.6256], ["Si", 0.4952, 0.4986, 0.6255], ["Si", 0.6625, 0.8309, 0.6257], ["Si", 0.4992, 0.0012, 0.625], ["Si", 0.665, 0.3335, 0.625], ["Si", 0.83, 0.669, 0.6248], ["Si", 0.8328, 0.1678, 0.6246], ["C", 0.1649, 0.6687, 0.6103], ["C", 0.3328, 0.0021, 0.6113], ["C", 0.1645, 0.1669, 0.6106], ["C", 0.3319, 0.5017, 0.6104], ["C", 0.4972, 0.8335, 0.611], ["C", 0.4992, 0.3342, 0.6114], ["C", 0.6625, 0.665, 0.6108], ["C", 0.8296, 0.0001, 0.611], ["C", 0.6665, 0.1684, 0.6108], ["C", 0.8317, 0.5013, 0.6114], ["C", 0.9989, 0.8357, 0.6117], ["C", 0.9988, 0.3359, 0.6112], ["Si", 0.1662, 0.6668, 0.5676], ["Si", 0.3331, 0.0002, 0.568], ["Si", 0.1661, 0.1662, 0.5677], ["Si", 0.3334, 0.5005, 0.5675], ["Si", 0.4994, 0.8333, 0.5679], ["Si", 0.5001, 0.3337, 0.5679], ["Si", 0.6656, 0.666, 0.5678], ["Si", 0.8324, 0.9998, 0.5678], ["Si", 0.6667, 0.167, 0.5676], ["Si", 0.8331, 0.5, 0.568], ["Si", 0.9999, 0.8339, 0.5681], ["Si", 0.9996, 0.3339, 0.5678], ["C", 0.1667, 0.5, 0.5534], ["C", 0.3333, 0.8333, 0.5534], ["C", 0.1667, 1.0, 0.5534], ["C", 0.3333, 0.3333, 0.5534], ["C", 0.5, 0.6667, 0.5534], ["C", 0.5, 0.1667, 0.5534], ["C", 0.6667, 0.5, 0.5534], ["C", 0.8333, 0.8333, 0.5534], ["C", 0.6667, 1.0, 0.5534], ["C", 0.8333, 0.3333, 0.5534], ["C", 0.0, 0.6667, 0.5534], ["C", 0.0, 0.1667, 0.5534], ["Si", 0.1667, 0.5, 0.5102], ["Si", 0.3333, 0.8333, 0.5102], ["Si", 0.1667, 1.0, 0.5102], ["Si", 0.3333, 0.3333, 0.5102], ["Si", 0.5, 0.6667, 0.5102], ["Si", 0.5, 0.1667, 0.5102], ["Si", 0.6667, 0.5, 0.5102], ["Si", 0.8333, 0.8333, 0.5102], ["Si", 0.6667, 1.0, 0.5102], ["Si", 0.8333, 0.3333, 0.5102], ["Si", 0.0, 0.6667, 0.5102], ["Si", 0.0, 0.1667, 0.5102], ["C", 0.1667, 0.6667, 0.4958], ["C", 0.3333, 0.0, 0.4958], ["C", 0.1667, 0.1667, 0.4958], ["C", 0.3333, 0.5, 0.4958], ["C", 0.5, 0.8333, 0.4958], ["C", 0.5, 0.3333, 0.4958], ["C", 0.6667, 0.6667, 0.4958], ["C", 0.8333, 0.0, 0.4958], ["C", 0.6667, 0.1667, 0.4958], ["C", 0.8333, 0.5, 0.4958], ["C", 0.0, 0.8333, 0.4958], ["C", 0.0, 0.3333, 0.4958], ["Si", 0.1667, 0.6667, 0.4527], ["Si", 0.3333, 0.0, 0.4527], ["Si", 0.1667, 0.1667, 0.4527], ["Si", 0.3333, 0.5, 0.4527], ["Si", 0.5, 0.8333, 0.4527], ["Si", 0.5, 0.3333, 0.4527], ["Si", 0.6667, 0.6667, 0.4527], ["Si", 0.8333, 0.0, 0.4527], ["Si", 0.6667, 0.1667, 0.4527], ["Si", 0.8333, 0.5, 0.4527], ["Si", 0.0, 0.8333, 0.4527], ["Si", 0.0, 0.3333, 0.4527], ["C", 1.0, 0.5, 0.4385], ["C", 0.1667, 0.8333, 0.4385], ["C", 0.0, 0.0, 0.4385], ["C", 0.1667, 0.3333, 0.4385], ["C", 0.3333, 0.6667, 0.4385], ["C", 0.3333, 0.1667, 0.4385], ["C", 0.5, 0.5, 0.4385], ["C", 0.6667, 0.8333, 0.4385], ["C", 0.5, 1.0, 0.4385], ["C", 0.6667, 0.3333, 0.4385], ["C", 0.8333, 0.6667, 0.4385], ["C", 0.8333, 0.1667, 0.4385], ["Si", 1.0, 0.5, 0.3953], ["Si", 0.1667, 0.8333, 0.3953], ["Si", 0.0, 0.0, 0.3953], ["Si", 0.1667, 0.3333, 0.3953], ["Si", 0.3333, 0.6667, 0.3953], ["Si", 0.3333, 0.1667, 0.3953], ["Si", 0.5, 0.5, 0.3953], ["Si", 0.6667, 0.8333, 0.3953], ["Si", 0.5, 1.0, 0.3953], ["Si", 0.6667, 0.3333, 0.3953], ["Si", 0.8333, 0.6667, 0.3953], ["Si", 0.8333, 0.1667, 0.3953], ["C", 0.1667, 0.6667, 0.3809], ["C", 0.3333, 0.0, 0.3809], ["C", 0.1667, 0.1667, 0.3809], ["C", 0.3333, 0.5, 0.3809], ["C", 0.5, 0.8333, 0.3809], ["C", 0.5, 0.3333, 0.3809], ["C", 0.6667, 0.6667, 0.3809], ["C", 0.8333, 0.0, 0.3809], ["C", 0.6667, 0.1667, 0.3809], ["C", 0.8333, 0.5, 0.3809], ["C", 0.0, 0.8333, 0.3809], ["C", 0.0, 0.3333, 0.3809], ["H", 0.1667, 0.6667, 0.3565], ["H", 0.3333, 0.0, 0.3565], ["H", 0.1667, 0.1667, 0.3565], ["H", 0.3333, 0.5, 0.3565], ["H", 0.5, 0.8333, 0.3565], ["H", 0.5, 0.3333, 0.3565], ["H", 0.6667, 0.6667, 0.3565], ["H", 0.8333, 0.0, 0.3565], ["H", 0.6667, 0.1667, 0.3565], ["H", 0.8333, 0.5, 0.3565], ["H", 0.0, 0.8333, 0.3565], ["H", 0.0, 0.3333, 0.3565], ["Si", 1.0, 0.499, 0.9998], ["Si", 0.17, 0.8319, 0.0009], ["Si", 0.0059, 0.0001, 0.9985], ["Si", 0.1668, 0.3318, 0.0012], ["Si", 0.3317, 0.6635, 0.9999], ["Si", 0.3359, 0.1656, 0.999], ["Si", 0.498, 0.4966, 0.0016], ["Si", 0.6693, 0.8305, 0.9999], ["Si", 0.5036, 0.9995, 0.9992], ["Si", 0.6668, 0.3321, 0.9997], ["Si", 0.8361, 0.6646, 0.0011], ["Si", 0.838, 0.165, 0.9983], ["C", 0.168, 0.6651, 0.0145], ["C", 0.3367, 0.9997, 0.0139], ["C", 0.17, 0.1668, 0.0142], ["C", 0.3327, 0.4991, 0.0146], ["C", 0.5009, 0.8305, 0.0133], ["C", 0.5, 0.3315, 0.0145], ["C", 0.6672, 0.6643, 0.0146], ["C", 0.8356, 0.9975, 0.0132], ["C", 0.6703, 0.1657, 0.0131], ["C", 0.8339, 0.4976, 0.0144], ["C", 0.003, 0.8327, 0.0141], ["C", 0.0005, 0.3324, 0.014], ["Si", 0.1669, 0.6663, 0.0575], ["Si", 0.3341, 0.0003, 0.0571], ["Si", 0.1673, 0.1665, 0.0572], ["Si", 0.3329, 0.4999, 0.0577], ["Si", 0.5, 0.8328, 0.057], ["Si", 0.4996, 0.3326, 0.0574], ["Si", 0.6667, 0.6664, 0.0576], ["Si", 0.8338, 0.9995, 0.0568], ["Si", 0.6676, 0.1665, 0.0567], ["Si", 0.8333, 0.4992, 0.0574], ["Si", 0.0006, 0.8335, 0.0572], ["Si", 0.9995, 0.3329, 0.0572], ["C", 0.1667, 0.5, 0.0717], ["C", 0.3333, 0.8333, 0.0717], ["C", 0.1667, 1.0, 0.0717], ["C", 0.3333, 0.3333, 0.0717], ["C", 0.5, 0.6667, 0.0717], ["C", 0.5, 0.1667, 0.0717], ["C", 0.6667, 0.5, 0.0717], ["C", 0.8333, 0.8333, 0.0717], ["C", 0.6667, 1.0, 0.0717], ["C", 0.8333, 0.3333, 0.0717], ["C", 0.0, 0.6667, 0.0717], ["C", 0.0, 0.1667, 0.0717], ["Si", 0.1667, 0.5, 0.1149], ["Si", 0.3333, 0.8333, 0.1149], ["Si", 0.1667, 1.0, 0.1149], ["Si", 0.3333, 0.3333, 0.1149], ["Si", 0.5, 0.6667, 0.1149], ["Si", 0.5, 0.1667, 0.1149], ["Si", 0.6667, 0.5, 0.1149], ["Si", 0.8333, 0.8333, 0.1149], ["Si", 0.6667, 1.0, 0.1149], ["Si", 0.8333, 0.3333, 0.1149], ["Si", 0.0, 0.6667, 0.1149], ["Si", 0.0, 0.1667, 0.1149], ["C", 0.1667, 0.6667, 0.1292], ["C", 0.3333, 0.0, 0.1292], ["C", 0.1667, 0.1667, 0.1292], ["C", 0.3333, 0.5, 0.1292], ["C", 0.5, 0.8333, 0.1292], ["C", 0.5, 0.3333, 0.1292], ["C", 0.6667, 0.6667, 0.1292], ["C", 0.8333, 0.0, 0.1292], ["C", 0.6667, 0.1667, 0.1292], ["C", 0.8333, 0.5, 0.1292], ["C", 0.0, 0.8333, 0.1292], ["C", 0.0, 0.3333, 0.1292], ["Si", 0.1667, 0.6667, 0.1723], ["Si", 0.3333, 0.0, 0.1723], ["Si", 0.1667, 0.1667, 0.1723], ["Si", 0.3333, 0.5, 0.1723], ["Si", 0.5, 0.8333, 0.1723], ["Si", 0.5, 0.3333, 0.1723], ["Si", 0.6667, 0.6667, 0.1723], ["Si", 0.8333, 0.0, 0.1723], ["Si", 0.6667, 0.1667, 0.1723], ["Si", 0.8333, 0.5, 0.1723], ["Si", 0.0, 0.8333, 0.1723], ["Si", 0.0, 0.3333, 0.1723], ["C", 1.0, 0.5, 0.1865], ["C", 0.1667, 0.8333, 0.1865], ["C", 0.0, 0.0, 0.1865], ["C", 0.1667, 0.3333, 0.1865], ["C", 0.3333, 0.6667, 0.1865], ["C", 0.3333, 0.1667, 0.1865], ["C", 0.5, 0.5, 0.1865], ["C", 0.6667, 0.8333, 0.1865], ["C", 0.5, 1.0, 0.1865], ["C", 0.6667, 0.3333, 0.1865], ["C", 0.8333, 0.6667, 0.1865], ["C", 0.8333, 0.1667, 0.1865], ["Si", 1.0, 0.5, 0.2297], ["Si", 0.1667, 0.8333, 0.2297], ["Si", 0.0, 0.0, 0.2297], ["Si", 0.1667, 0.3333, 0.2297], ["Si", 0.3333, 0.6667, 0.2297], ["Si", 0.3333, 0.1667, 0.2297], ["Si", 0.5, 0.5, 0.2297], ["Si", 0.6667, 0.8333, 0.2297], ["Si", 0.5, 1.0, 0.2297], ["Si", 0.6667, 0.3333, 0.2297], ["Si", 0.8333, 0.6667, 0.2297], ["Si", 0.8333, 0.1667, 0.2297], ["C", 0.1667, 0.6667, 0.2441], ["C", 0.3333, 0.0, 0.2441], ["C", 0.1667, 0.1667, 0.2441], ["C", 0.3333, 0.5, 0.2441], ["C", 0.5, 0.8333, 0.2441], ["C", 0.5, 0.3333, 0.2441], ["C", 0.6667, 0.6667, 0.2441], ["C", 0.8333, 0.0, 0.2441], ["C", 0.6667, 0.1667, 0.2441], ["C", 0.8333, 0.5, 0.2441], ["C", 0.0, 0.8333, 0.2441], ["C", 0.0, 0.3333, 0.2441], ["H", 0.1667, 0.6667, 0.2685], ["H", 0.3333, 0.0, 0.2685], ["H", 0.1667, 0.1667, 0.2685], ["H", 0.3333, 0.5, 0.2685], ["H", 0.5, 0.8333, 0.2685], ["H", 0.5, 0.3333, 0.2685], ["H", 0.6667, 0.6667, 0.2685], ["H", 0.8333, 0.0, 0.2685], ["H", 0.6667, 0.1667, 0.2685], ["H", 0.8333, 0.5, 0.2685], ["H", 0.0, 0.8333, 0.2685], ["H", 0.0, 0.3333, 0.2685], ["O", 0.9274, 0.1917, 0.8947], ["O", 0.5295, 0.5167, 0.7928], ["Hf", 0.8159, 0.5173, 0.6895], ["O", 0.5994, 0.9655, 0.8959], ["Hf", 0.5569, 0.9049, 0.7434], ["O", 0.2001, 0.2816, 0.8406], ["O", 0.6536, 0.3307, 0.9631], ["O", 0.6352, 0.7657, 0.7254], ["O", 0.9207, 0.8728, 0.7219], ["O", 0.2086, 0.298, 0.9064], ["O", 0.7705, 0.7212, 0.8409], ["Hf", 0.6052, 0.5855, 0.7505], ["O", 0.6708, 0.14, 0.7903], ["N", 0.3555, 0.079, 0.9042], ["Hf", 0.0138, 0.1634, 0.9347], ["O", 0.2119, 0.8747, 0.7282], ["O", 0.8206, 0.6636, 0.6622], ["Hf", 0.6147, 0.5548, 0.8693], ["O", 0.3973, 0.7733, 0.7154], ["Hf", 0.3773, 0.946, 0.8754], ["O", 0.8613, 0.1638, 0.9612], ["O", 0.167, 0.3383, 0.6613], ["Hf", 0.9044, 0.4748, 0.7524], ["O", 0.5156, 0.0144, 0.6622], ["O", 0.9916, 0.3566, 0.7695], ["O", 0.3298, 0.1802, 0.6623], ["Hf", 0.1925, 0.7191, 0.6958], ["O", 0.8205, 0.7427, 0.7803], ["O", 0.9904, 0.6441, 0.7182], ["Hf", 0.6742, 0.6444, 0.9376], ["N", 0.7264, 0.5087, 0.733], ["Hf", 0.2205, 0.4397, 0.7493], ["Hf", 0.1035, 0.3518, 0.8711], ["Hf", 0.3397, 0.4831, 0.8147], ["O", 0.1896, 0.8679, 0.852], ["O", 0.178, 0.8289, 0.963], ["Hf", 0.8276, 0.5941, 0.8114], ["O", 0.3742, 0.7949, 0.8382], ["Hf", 0.3232, 0.4759, 0.9309], ["Hf", 0.158, 0.6867, 0.8238], ["O", 0.2994, 0.5929, 0.7831], ["Hf", 0.1377, 0.6552, 0.9322], ["O", 0.1423, 0.9835, 0.7736], ["O", 0.1687, 0.5149, 0.8387], ["Hf", 0.7351, 0.1503, 0.8746], ["O", 0.3403, 0.1591, 0.9613], ["O", 0.0106, 0.9589, 0.8337], ["Hf", 0.1641, 0.127, 0.8067], ["Hf", 0.4827, 0.6648, 0.6897], ["Hf", 0.8245, 0.9333, 0.6931], ["O", 0.1277, 0.5176, 0.72], ["O", 0.6359, 0.8597, 0.7837], ["Hf", 0.5371, 0.9367, 0.8139], ["O", 0.324, 0.6556, 0.9608], ["O", 0.8369, 0.176, 0.6635], ["O", 0.1697, 0.3366, 0.9629], ["Hf", 0.5266, 0.2498, 0.9264], ["O", 0.6611, 0.8141, 0.9614], ["O", 0.4167, 0.9177, 0.7764], ["Hf", 0.9839, 0.8278, 0.8718], ["O", 0.7382, 0.9996, 0.8355], ["O", 0.5097, 0.9914, 0.9618], ["O", 0.5464, 0.4405, 0.9105], ["O", 0.1658, 0.5076, 0.907], ["O", 0.7652, 0.4022, 0.7904], ["O", 0.0089, 0.5131, 0.9629], ["Hf", 0.6529, 0.1519, 0.6918], ["O", 0.9842, 0.01, 0.6626], ["O", 0.8344, 0.3363, 0.7124], ["O", 0.3534, 0.2013, 0.7264], ["O", 0.474, 0.4914, 0.6636], ["Hf", 0.1727, 0.979, 0.932], ["O", 0.651, 0.4284, 0.8415], ["O", 0.6715, 0.3304, 0.6639], ["O", 0.2301, 0.3136, 0.7832], ["Hf", 0.3454, 0.0509, 0.7522], ["O", 0.6849, 0.2649, 0.9006], ["Hf", 0.8764, 0.2181, 0.8015], ["O", 0.9654, 0.6323, 0.8455], ["O", 0.4462, 0.5512, 0.8544], ["O", 0.5267, 0.0772, 0.7285], ["N", 0.6552, 0.8152, 0.6645], ["O", 0.8281, 0.6622, 0.964], ["Hf", 0.5133, 0.8482, 0.9325], ["O", 0.0407, 0.9955, 0.8999], ["O", 0.3306, 0.7985, 0.9107], ["O", 0.7808, 0.7015, 0.8979], ["Hf", 0.015, 0.3488, 0.689], ["O", 0.3224, 0.6638, 0.6625], ["N", 0.0178, 0.65, 0.7842], ["Hf", 0.5783, 0.2524, 0.8141], ["O", 0.7357, 0.0399, 0.7159], ["O", 0.9551, 0.0877, 0.7921], ["Hf", 0.8133, 0.8895, 0.8109], ["O", 0.1219, 0.2693, 0.7167], ["O", 0.3826, 0.1694, 0.797], ["Hf", 0.3097, 0.3015, 0.6945], ["O", 0.0671, 0.7681, 0.9088], ["N", 0.0059, 0.5156, 0.6659], ["O", 0.1757, 0.8317, 0.6624], ["N", 0.4095, 0.4935, 0.7241], ["O", 0.5032, 0.6602, 0.9154], ["N", 0.5453, 0.0983, 0.8452], ["Hf", 0.0109, 0.8042, 0.7498], ["O", 0.9058, 0.292, 0.8438], ["O", 0.4872, 0.499, 0.9637], ["N", 0.0275, 0.0125, 0.9598]]}, "definitions": "The barrier for holes is the channel's valence edge less the insulator's, and that for electrons is the insulator's conduction edge less the channel's. By our own rule, the glass's valence edge passes over one filled level for every 20 anions, which in oxides usually puts it 0.2 to 0.7 eV under the highest, and with nitrogen can put it further. Its conduction edge passes over up to as many empty levels that are spread over fewer than ten atoms.", "run_times": ["r²SCAN and HSE06 on the channel's crystal (8 atoms): 8 s on 16 vCPUs (Intel Xeon).", "melt, quench and vibrations of the glass with PET-MAD, 6 runs (99 atoms): 1,754 to 2,446 s each on 4 vCPUs (AMD EPYC).", "r²SCAN relaxation of the glass in the DFT code, 6 runs (99 atoms): 129 to 827 s each on 16 vCPUs (AMD EPYC, Intel Xeon).", "levels of the glass in the DFT code, once with HSE06 and twice with dielectric-dependent PBE0, 6 runs (99 atoms): 423 to 873 s each on 16 vCPUs (AMD EPYC, Intel Xeon).", "melt and quench of the insulator on the channel with PET-MAD, 10 runs (275 atoms): 788 to 2,543 s each on 16 vCPUs (AMD EPYC, Intel Xeon).", "r²SCAN relaxation of the stack in the DFT code, 10 runs (371 atoms): 254 to 537 s each on 16 vCPUs (AMD EPYC, Intel Xeon)."]}